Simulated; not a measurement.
{"series": "On ScF₃(100) at its sixfold site, a reagent hands one Cl to one Sc atom, and leaves with one of the surface's halogen atoms", "what_changes": "the reagent", "about": "These values are gathered from the members' own records, and the series may have further members that aren't given here. A pair of members is compared in the methods that have both. The methods disagree on it if two put it in opposite orders, each by more than any stated margin, and it's otherwise too close to tell if one is within that margin. Signs are counted likewise. A percentage is null where the mean size is within the margin. Agreement between methods doesn't show that they're right.", "quantities": [{"quantity": "the barrier from the lowest earlier minimum on the surface to the saddle, in eV", "methods_and_checks": ["A model of a step in thermal atomic layer etching. Materials and reagents are varied systematically, so this pair needn't be a known or workable etch. A star marks what is bound to the surface. Each gas is the one written molecule, though some would condense or form dimers, as those of Al and Ga do strongly. Plane-wave PAW DFT on slabs in the DFT code, with no zero-point terms. A learned potential proposed the structures, r²SCAN+rVV10 converged them, and any other method is a single point on those. This sort missed our check against the temperatures at which chlorosilanes begin to exchange Cl for F on fluoride powders, which tests only an order. Over 14 cases, the path's highest point over the free reagent in r²SCAN+rVV10 put 16 of 22 like pairs (73%) in the measured order, where the mark was 75% and chance gives 50%. No other reagent or sort of surface was tested. Si(CH₃)₄, which doesn't react, lay above SiCl₄ on 5 of the 5 fluorides that have both values, where the mark was 5 of 6. No single step's measured barrier was found. RPBE has no dispersion term, so can put a state that dispersion binds, as it does a large adsorbed molecule, far too high. The methods' agreement is therefore also counted without it. A search with twice the effort and another seed led DFT to a highest saddle or a product over 0.1 eV lower in 8 of 28 repeated cases (by up to 1.19 eV), and to another sort of outcome in 3. On bare oxides alone, it found a lower one in 4 of 7. "], "members": [{"member": "AlCl(CH₃)₂", "note": "F* + AlCl(CH₃)₂ → Cl* + AlF(CH₃)₂. Al goes to a terminal F of the same Sc atom. The Al–F bond is already made at the path's start, and its forming may have a barrier. In r²SCAN+rVV10 this path's own products lie 1.7 eV above the saddle.", "r²SCAN+rVV10": 0.48, "HSE06-D3(BJ)": 0.67, "rev-vdW-DF2": 0.58, "RPBE": 0.82, "ωB97M-V": 0.44}, {"member": "BCl₃", "note": "F* + BCl₃ → Cl* + BFCl₂. B goes to a terminal F of the same Sc atom. The B–F bond forms before the path's start. Any barrier on the way into that adduct is unknown. In r²SCAN+rVV10 this path's own products lie 0.4 eV above the saddle.", "r²SCAN+rVV10": 0.27, "HSE06-D3(BJ)": 0.34, "rev-vdW-DF2": 0.27, "RPBE": 0.26, "ωB97M-V": 0.29}, {"member": "HCl", "note": "F* + HCl → Cl* + HF. H goes to a terminal F of the same Sc atom. Another pose relaxed to a reacted state, so there may be an easier way. The path starts after a move of one of the surface's F, whose barrier is unknown. In r²SCAN+rVV10 this path's own products lie 0.5 eV above the saddle. Its own record lists a doubt.", "r²SCAN+rVV10": 0.04, "HSE06-D3(BJ)": 0.03, "rev-vdW-DF2": 0.04, "RPBE": 0.05, "ωB97M-V": 0.11}, {"member": "SiCl₂(CH₃)₂", "note": "F* + SiCl₂(CH₃)₂ → Cl* + SiFCl(CH₃)₂. Si goes to a terminal F of the same Sc atom. In r²SCAN+rVV10 this path's own products lie 0.2 eV above the saddle. Only a part of the step has a saddle."}, {"member": "SiCl₄", "note": "F* + SiCl₄ → Cl* + SiFCl₃. Si goes to a terminal F of the same Sc atom.", "r²SCAN+rVV10": 0.3, "HSE06-D3(BJ)": 0.46, "rev-vdW-DF2": 0.45, "RPBE": 0.92, "ωB97M-V": 0.27}, {"member": "TiCl₄", "note": "F* + TiCl₄ → Cl* + TiFCl₃. Ti goes to a terminal F of the same Sc atom. The Ti–F bond is already made at the path's start, and its forming may have a barrier. In r²SCAN+rVV10 this path's own products lie 0.8 eV above the saddle. No path was converged up to one of its minima, so a higher saddle may lie there. Its own record lists a doubt.", "r²SCAN+rVV10": 0.79, "HSE06-D3(BJ)": 0.74, "rev-vdW-DF2": 0.63, "RPBE": 0.35, "ωB97M-V": 0.79}], "agreement": {"margin": 0.03, "all methods but RPBE": {"on_each_member's_sign": {"agree": 4, "disagree": 0, "too_close_to_tell": 1}, "on_each_pair's_order": {"agree": 9, "disagree": 0, "too_close_to_tell": 1}}, "all methods": {"on_each_member's_sign": {"agree": 4, "disagree": 0, "too_close_to_tell": 1}, "on_each_pair's_order": {"agree": 6, "disagree": 3, "too_close_to_tell": 1}}, "HSE06-D3(BJ) against r²SCAN+rVV10": {"on_each_member's_sign": {"agree": 4, "disagree": 0, "too_close_to_tell": 1}, "on_each_pair's_order": {"agree": 9, "disagree": 0, "too_close_to_tell": 1}, "mean_difference": 0.072, "mean_absolute_difference_as_percent_of_the_mean_size": 25.5, "mean_absolute_difference_in_changes_between_members_as_percent_of_their_mean_size": 38.0}, "rev-vdW-DF2 against r²SCAN+rVV10": {"on_each_member's_sign": {"agree": 5, "disagree": 0}, "on_each_pair's_order": {"agree": 9, "disagree": 0, "too_close_to_tell": 1}, "mean_difference": 0.018, "mean_absolute_difference_as_percent_of_the_mean_size": 21.8, "mean_absolute_difference_in_changes_between_members_as_percent_of_their_mean_size": 42.1}, "ωB97M-V against r²SCAN+rVV10": {"on_each_member's_sign": {"agree": 5, "disagree": 0}, "on_each_pair's_order": {"agree": 9, "disagree": 0, "too_close_to_tell": 1}, "mean_difference": 0.004, "mean_absolute_difference_as_percent_of_the_mean_size": 8.5, "mean_absolute_difference_in_changes_between_members_as_percent_of_their_mean_size": 15.8}, "RPBE against r²SCAN+rVV10": {"on_each_member's_sign": {"agree": 5, "disagree": 0}, "on_each_pair's_order": {"agree": 6, "disagree": 3, "too_close_to_tell": 1}, "mean_difference": 0.104, "mean_absolute_difference_as_percent_of_the_mean_size": 75.5, "mean_absolute_difference_in_changes_between_members_as_percent_of_their_mean_size": 144.4}}}, {"quantity": "the largest rise on the whole way from the reactants to the products, any desorption included, in eV", "methods_and_checks": ["A model of a step in thermal atomic layer etching. Materials and reagents are varied systematically, so this pair needn't be a known or workable etch. A star marks what is bound to the surface. Each gas is the one written molecule, though some would condense or form dimers, as those of Al and Ga do strongly. Plane-wave PAW DFT on slabs in the DFT code, with no zero-point terms. A learned potential proposed the structures, r²SCAN+rVV10 converged them, and any other method is a single point on those. This sort missed our check against the temperatures at which chlorosilanes begin to exchange Cl for F on fluoride powders, which tests only an order. Over 14 cases, the path's highest point over the free reagent in r²SCAN+rVV10 put 16 of 22 like pairs (73%) in the measured order, where the mark was 75% and chance gives 50%. No other reagent or sort of surface was tested. Si(CH₃)₄, which doesn't react, lay above SiCl₄ on 5 of the 5 fluorides that have both values, where the mark was 5 of 6. No single step's measured barrier was found. RPBE has no dispersion term, so can put a state that dispersion binds, as it does a large adsorbed molecule, far too high. The methods' agreement is therefore also counted without it. A search with twice the effort and another seed led DFT to a highest saddle or a product over 0.1 eV lower in 8 of 28 repeated cases (by up to 1.19 eV), and to another sort of outcome in 3. On bare oxides alone, it found a lower one in 4 of 7. "], "members": [{"member": "AlCl(CH₃)₂", "note": "F* + AlCl(CH₃)₂ → Cl* + AlF(CH₃)₂. Al goes to a terminal F of the same Sc atom. The Al–F bond is already made at the path's start, and its forming may have a barrier. In r²SCAN+rVV10 this path's own products lie 1.7 eV above the saddle.", "r²SCAN+rVV10": 2.56, "HSE06-D3(BJ)": 2.48, "rev-vdW-DF2": 2.16, "RPBE": 1.37, "ωB97M-V": 2.54}, {"member": "BCl₃", "note": "F* + BCl₃ → Cl* + BFCl₂. B goes to a terminal F of the same Sc atom. The B–F bond forms before the path's start. Any barrier on the way into that adduct is unknown. In r²SCAN+rVV10 this path's own products lie 0.4 eV above the saddle.", "r²SCAN+rVV10": 1.37, "HSE06-D3(BJ)": 1.29, "rev-vdW-DF2": 1.05, "RPBE": 0.29, "ωB97M-V": 1.39}, {"member": "HCl", "note": "F* + HCl → Cl* + HF. H goes to a terminal F of the same Sc atom. Another pose relaxed to a reacted state, so there may be an easier way. The path starts after a move of one of the surface's F, whose barrier is unknown. In r²SCAN+rVV10 this path's own products lie 0.5 eV above the saddle. Its rise runs up to a product that has a lower form."}, {"member": "SiCl₂(CH₃)₂", "note": "F* + SiCl₂(CH₃)₂ → Cl* + SiFCl(CH₃)₂. Si goes to a terminal F of the same Sc atom. In r²SCAN+rVV10 this path's own products lie 0.2 eV above the saddle. Only a part of the step has a saddle, so this path may rise further. In r²SCAN+rVV10 it is the leaving molecule's desorption (with any later settling of the surface), after the exchange, from the most strongly bound state that a separate search found, into which no path was calculated. Along the path alone it's 1.03 eV. Its own record lists a doubt.", "r²SCAN+rVV10": 1.18, "HSE06-D3(BJ)": 1.3, "rev-vdW-DF2": 1.08, "RPBE": 0.67, "ωB97M-V": 1.2}, {"member": "SiCl₄", "note": "F* + SiCl₄ → Cl* + SiFCl₃. Si goes to a terminal F of the same Sc atom. In r²SCAN+rVV10 it is the leaving molecule's desorption (with any later settling of the surface), after the exchange, from the most strongly bound state that a separate search found, into which no path was calculated. Along the path alone it's 0.66 eV.", "r²SCAN+rVV10": 0.82, "HSE06-D3(BJ)": 0.84, "rev-vdW-DF2": 0.66, "RPBE": 1.17, "ωB97M-V": 0.82}, {"member": "TiCl₄", "note": "F* + TiCl₄ → Cl* + TiFCl₃. Ti goes to a terminal F of the same Sc atom. The Ti–F bond is already made at the path's start, and its forming may have a barrier. In r²SCAN+rVV10 this path's own products lie 0.8 eV above the saddle. No path was converged up to one of its minima, so a higher saddle may lie there. In r²SCAN+rVV10 it is the leaving molecule's desorption (with any later settling of the surface), after the exchange, from the most strongly bound state that a separate search found, into which no path was calculated. Along the path alone it's 1.56 eV. Its own record lists a doubt.", "r²SCAN+rVV10": 1.82, "HSE06-D3(BJ)": 1.64, "rev-vdW-DF2": 1.3, "RPBE": 0.4, "ωB97M-V": 1.85}], "agreement": {"margin": 0.03, "all methods but RPBE": {"on_each_member's_sign": {"agree": 5, "disagree": 0}, "on_each_pair's_order": {"agree": 9, "disagree": 0, "too_close_to_tell": 1}}, "all methods": {"on_each_member's_sign": {"agree": 5, "disagree": 0}, "on_each_pair's_order": {"agree": 5, "disagree": 5}}, "HSE06-D3(BJ) against r²SCAN+rVV10": {"on_each_member's_sign": {"agree": 5, "disagree": 0}, "on_each_pair's_order": {"agree": 9, "disagree": 0, "too_close_to_tell": 1}, "mean_difference": -0.04, "mean_absolute_difference_as_percent_of_the_mean_size": 6.2, "mean_absolute_difference_in_changes_between_members_as_percent_of_their_mean_size": 17.0}, "rev-vdW-DF2 against r²SCAN+rVV10": {"on_each_member's_sign": {"agree": 5, "disagree": 0}, "on_each_pair's_order": {"agree": 9, "disagree": 0, "too_close_to_tell": 1}, "mean_difference": -0.3, "mean_absolute_difference_as_percent_of_the_mean_size": 19.4, "mean_absolute_difference_in_changes_between_members_as_percent_of_their_mean_size": 26.2}, "ωB97M-V against r²SCAN+rVV10": {"on_each_member's_sign": {"agree": 5, "disagree": 0}, "on_each_pair's_order": {"agree": 10, "disagree": 0}, "mean_difference": 0.01, "mean_absolute_difference_as_percent_of_the_mean_size": 1.2, "mean_absolute_difference_in_changes_between_members_as_percent_of_their_mean_size": 2.9}, "RPBE against r²SCAN+rVV10": {"on_each_member's_sign": {"agree": 5, "disagree": 0}, "on_each_pair's_order": {"agree": 5, "disagree": 5}, "mean_difference": -0.77, "mean_absolute_difference_as_percent_of_the_mean_size": 58.7, "mean_absolute_difference_in_changes_between_members_as_percent_of_their_mean_size": 102.4}}}, {"quantity": "the saddle's energy from the gas, in eV", "methods_and_checks": ["A model of a step in thermal atomic layer etching. Materials and reagents are varied systematically, so this pair needn't be a known or workable etch. A star marks what is bound to the surface. Each gas is the one written molecule, though some would condense or form dimers, as those of Al and Ga do strongly. Plane-wave PAW DFT on slabs in the DFT code, with no zero-point terms. A learned potential proposed the structures, r²SCAN+rVV10 converged them, and any other method is a single point on those. This sort missed our check against the temperatures at which chlorosilanes begin to exchange Cl for F on fluoride powders, which tests only an order. Over 14 cases, the path's highest point over the free reagent in r²SCAN+rVV10 put 16 of 22 like pairs (73%) in the measured order, where the mark was 75% and chance gives 50%. No other reagent or sort of surface was tested. Si(CH₃)₄, which doesn't react, lay above SiCl₄ on 5 of the 5 fluorides that have both values, where the mark was 5 of 6. No single step's measured barrier was found. RPBE has no dispersion term, so can put a state that dispersion binds, as it does a large adsorbed molecule, far too high. The methods' agreement is therefore also counted without it. A search with twice the effort and another seed led DFT to a highest saddle or a product over 0.1 eV lower in 8 of 28 repeated cases (by up to 1.19 eV), and to another sort of outcome in 3. On bare oxides alone, it found a lower one in 4 of 7. "], "members": [{"member": "AlCl(CH₃)₂", "note": "F* + AlCl(CH₃)₂ → Cl* + AlF(CH₃)₂. Al goes to a terminal F of the same Sc atom. The Al–F bond is already made at the path's start, and its forming may have a barrier. In r²SCAN+rVV10 this path's own products lie 1.7 eV above the saddle.", "r²SCAN+rVV10": -1.88, "HSE06-D3(BJ)": -1.57, "rev-vdW-DF2": -1.35, "RPBE": -0.07, "ωB97M-V": -1.89}, {"member": "BCl₃", "note": "F* + BCl₃ → Cl* + BFCl₂. B goes to a terminal F of the same Sc atom. The B–F bond forms before the path's start. Any barrier on the way into that adduct is unknown. In r²SCAN+rVV10 this path's own products lie 0.4 eV above the saddle.", "r²SCAN+rVV10": -0.99, "HSE06-D3(BJ)": -0.83, "rev-vdW-DF2": -0.66, "RPBE": 0.29, "ωB97M-V": -1.0}, {"member": "HCl", "note": "F* + HCl → Cl* + HF. H goes to a terminal F of the same Sc atom. Another pose relaxed to a reacted state, so there may be an easier way. The path starts after a move of one of the surface's F, whose barrier is unknown. In r²SCAN+rVV10 this path's own products lie 0.5 eV above the saddle. Its own record lists a doubt.", "r²SCAN+rVV10": -0.35, "HSE06-D3(BJ)": -0.2, "rev-vdW-DF2": -0.2, "RPBE": 0.25, "ωB97M-V": -0.3}, {"member": "SiCl₂(CH₃)₂", "note": "F* + SiCl₂(CH₃)₂ → Cl* + SiFCl(CH₃)₂. Si goes to a terminal F of the same Sc atom. In r²SCAN+rVV10 this path's own products lie 0.2 eV above the saddle. Only a part of the step has a saddle."}, {"member": "SiCl₄", "note": "F* + SiCl₄ → Cl* + SiFCl₃. Si goes to a terminal F of the same Sc atom.", "r²SCAN+rVV10": -0.37, "HSE06-D3(BJ)": -0.23, "rev-vdW-DF2": -0.06, "RPBE": 1.17, "ωB97M-V": -0.4}, {"member": "TiCl₄", "note": "F* + TiCl₄ → Cl* + TiFCl₃. Ti goes to a terminal F of the same Sc atom. The Ti–F bond is already made at the path's start, and its forming may have a barrier. In r²SCAN+rVV10 this path's own products lie 0.8 eV above the saddle. No path was converged up to one of its minima, so a higher saddle may lie there. Its own record lists a doubt.", "r²SCAN+rVV10": -0.94, "HSE06-D3(BJ)": -0.87, "rev-vdW-DF2": -0.6, "RPBE": 0.4, "ωB97M-V": -0.99}], "agreement": {"margin": 0.03, "all methods but RPBE": {"on_each_member's_sign": {"agree": 5, "disagree": 0}, "on_each_pair's_order": {"agree": 8, "disagree": 2}}, "all methods": {"on_each_member's_sign": {"agree": 1, "disagree": 4}, "on_each_pair's_order": {"agree": 6, "disagree": 4}}, "HSE06-D3(BJ) against r²SCAN+rVV10": {"on_each_member's_sign": {"agree": 5, "disagree": 0}, "on_each_pair's_order": {"agree": 8, "disagree": 1, "too_close_to_tell": 1}, "mean_difference": 0.166, "mean_absolute_difference_as_percent_of_the_mean_size": 18.3, "mean_absolute_difference_in_changes_between_members_as_percent_of_their_mean_size": 13.6}, "rev-vdW-DF2 against r²SCAN+rVV10": {"on_each_member's_sign": {"agree": 5, "disagree": 0}, "on_each_pair's_order": {"agree": 9, "disagree": 0, "too_close_to_tell": 1}, "mean_difference": 0.332, "mean_absolute_difference_as_percent_of_the_mean_size": 36.6, "mean_absolute_difference_in_changes_between_members_as_percent_of_their_mean_size": 21.5}, "ωB97M-V against r²SCAN+rVV10": {"on_each_member's_sign": {"agree": 5, "disagree": 0}, "on_each_pair's_order": {"agree": 8, "disagree": 0, "too_close_to_tell": 2}, "mean_difference": -0.01, "mean_absolute_difference_as_percent_of_the_mean_size": 3.3, "mean_absolute_difference_in_changes_between_members_as_percent_of_their_mean_size": 6.0}, "RPBE against r²SCAN+rVV10": {"on_each_member's_sign": {"agree": 1, "disagree": 4}, "on_each_pair's_order": {"agree": 7, "disagree": 2, "too_close_to_tell": 1}, "mean_difference": 1.31, "mean_absolute_difference_as_percent_of_the_mean_size": 145.0, "mean_absolute_difference_in_changes_between_members_as_percent_of_their_mean_size": 72.8}}}, {"quantity": "the adsorption energy, in eV", "methods_and_checks": ["A model of a step in thermal atomic layer etching. Materials and reagents are varied systematically, so this pair needn't be a known or workable etch. A star marks what is bound to the surface. Each gas is the one written molecule, though some would condense or form dimers, as those of Al and Ga do strongly. Plane-wave PAW DFT on slabs in the DFT code, with no zero-point terms. A learned potential proposed the structures, r²SCAN+rVV10 converged them, and any other method is a single point on those. This sort missed our check against the temperatures at which chlorosilanes begin to exchange Cl for F on fluoride powders, which tests only an order. Over 14 cases, the path's highest point over the free reagent in r²SCAN+rVV10 put 16 of 22 like pairs (73%) in the measured order, where the mark was 75% and chance gives 50%. No other reagent or sort of surface was tested. Si(CH₃)₄, which doesn't react, lay above SiCl₄ on 5 of the 5 fluorides that have both values, where the mark was 5 of 6. No single step's measured barrier was found. RPBE has no dispersion term, so can put a state that dispersion binds, as it does a large adsorbed molecule, far too high. The methods' agreement is therefore also counted without it. A search with twice the effort and another seed led DFT to a highest saddle or a product over 0.1 eV lower in 8 of 28 repeated cases (by up to 1.19 eV), and to another sort of outcome in 3. On bare oxides alone, it found a lower one in 4 of 7. "], "members": [{"member": "AlCl(CH₃)₂", "note": "F* + AlCl(CH₃)₂ → Cl* + AlF(CH₃)₂. The gas is bound as an adduct, by its Al to the surface's F.", "r²SCAN+rVV10": -2.36, "HSE06-D3(BJ)": -2.24, "rev-vdW-DF2": -1.93, "RPBE": -0.89, "ωB97M-V": -2.33}, {"member": "BCl₃", "note": "F* + BCl₃ → Cl* + BFCl₂. The gas is bound as an adduct, by its B to the surface's F.", "r²SCAN+rVV10": -1.26, "HSE06-D3(BJ)": -1.17, "rev-vdW-DF2": -0.93, "RPBE": 0.03, "ωB97M-V": -1.29}, {"member": "HCl", "note": "F* + HCl → Cl* + HF. Its own record lists a doubt.", "r²SCAN+rVV10": -0.4, "HSE06-D3(BJ)": -0.22, "rev-vdW-DF2": -0.24, "RPBE": 0.2, "ωB97M-V": -0.41}, {"member": "SiCl₂(CH₃)₂", "note": "F* + SiCl₂(CH₃)₂ → Cl* + SiFCl(CH₃)₂. Its own record lists a doubt.", "r²SCAN+rVV10": -0.98, "HSE06-D3(BJ)": -0.98, "rev-vdW-DF2": -0.8, "RPBE": 0.06, "ωB97M-V": -0.98}, {"member": "SiCl₄", "note": "F* + SiCl₄ → Cl* + SiFCl₃.", "r²SCAN+rVV10": -0.67, "HSE06-D3(BJ)": -0.68, "rev-vdW-DF2": -0.51, "RPBE": 0.25, "ωB97M-V": -0.67}, {"member": "TiCl₄", "note": "F* + TiCl₄ → Cl* + TiFCl₃. The gas is bound as an adduct, by its Ti to the surface's F. Its own record lists a doubt.", "r²SCAN+rVV10": -1.74, "HSE06-D3(BJ)": -1.6, "rev-vdW-DF2": -1.23, "RPBE": 0.05, "ωB97M-V": -1.78}], "agreement": {"margin": 0.03, "all methods but RPBE": {"on_each_member's_sign": {"agree": 6, "disagree": 0}, "on_each_pair's_order": {"agree": 15, "disagree": 0}}, "all methods": {"on_each_member's_sign": {"agree": 1, "disagree": 4, "too_close_to_tell": 1}, "on_each_pair's_order": {"agree": 11, "disagree": 1, "too_close_to_tell": 3}}, "HSE06-D3(BJ) against r²SCAN+rVV10": {"on_each_member's_sign": {"agree": 6, "disagree": 0}, "on_each_pair's_order": {"agree": 15, "disagree": 0}, "mean_difference": 0.0867, "mean_absolute_difference_as_percent_of_the_mean_size": 7.3, "mean_absolute_difference_in_changes_between_members_as_percent_of_their_mean_size": 10.5}, "rev-vdW-DF2 against r²SCAN+rVV10": {"on_each_member's_sign": {"agree": 6, "disagree": 0}, "on_each_pair's_order": {"agree": 15, "disagree": 0}, "mean_difference": 0.295, "mean_absolute_difference_as_percent_of_the_mean_size": 23.9, "mean_absolute_difference_in_changes_between_members_as_percent_of_their_mean_size": 20.4}, "ωB97M-V against r²SCAN+rVV10": {"on_each_member's_sign": {"agree": 6, "disagree": 0}, "on_each_pair's_order": {"agree": 15, "disagree": 0}, "mean_difference": -0.00833, "mean_absolute_difference_as_percent_of_the_mean_size": 1.5, "mean_absolute_difference_in_changes_between_members_as_percent_of_their_mean_size": 3.4}, "RPBE against r²SCAN+rVV10": {"on_each_member's_sign": {"agree": 1, "disagree": 4, "too_close_to_tell": 1}, "on_each_pair's_order": {"agree": 11, "disagree": 1, "too_close_to_tell": 3}, "mean_difference": 1.19, "mean_absolute_difference_as_percent_of_the_mean_size": 96.0, "mean_absolute_difference_in_changes_between_members_as_percent_of_their_mean_size": 59.1}}}, {"quantity": "the reaction energy, in eV", "methods_and_checks": ["A model of a step in thermal atomic layer etching. Materials and reagents are varied systematically, so this pair needn't be a known or workable etch. A star marks what is bound to the surface. Each gas is the one written molecule, though some would condense or form dimers, as those of Al and Ga do strongly. Plane-wave PAW DFT on slabs in the DFT code, with no zero-point terms. A learned potential proposed the structures, r²SCAN+rVV10 converged them, and any other method is a single point on those. This sort missed our check against the temperatures at which chlorosilanes begin to exchange Cl for F on fluoride powders, which tests only an order. Over 14 cases, the path's highest point over the free reagent in r²SCAN+rVV10 put 16 of 22 like pairs (73%) in the measured order, where the mark was 75% and chance gives 50%. No other reagent or sort of surface was tested. Si(CH₃)₄, which doesn't react, lay above SiCl₄ on 5 of the 5 fluorides that have both values, where the mark was 5 of 6. No single step's measured barrier was found. RPBE has no dispersion term, so can put a state that dispersion binds, as it does a large adsorbed molecule, far too high. The methods' agreement is therefore also counted without it. A search with twice the effort and another seed led DFT to a highest saddle or a product over 0.1 eV lower in 8 of 28 repeated cases (by up to 1.19 eV), and to another sort of outcome in 3. On bare oxides alone, it found a lower one in 4 of 7. "], "members": [{"member": "AlCl(CH₃)₂", "note": "F* + AlCl(CH₃)₂ → Cl* + AlF(CH₃)₂.", "r²SCAN+rVV10": -0.17, "HSE06-D3(BJ)": -0.1, "rev-vdW-DF2": -0.11, "RPBE": 0.11, "ωB97M-V": -0.23}, {"member": "BCl₃", "note": "F* + BCl₃ → Cl* + BFCl₂.", "r²SCAN+rVV10": -0.56, "HSE06-D3(BJ)": -0.5, "rev-vdW-DF2": -0.42, "RPBE": -0.22, "ωB97M-V": -0.63}, {"member": "HCl", "note": "F* + HCl → Cl* + HF. The surface after is in the lowest form that was found with the ligand on that atom, and not the path's own. Its own record lists a doubt.", "r²SCAN+rVV10": 0.04, "rev-vdW-DF2": 0.13, "RPBE": 0.32, "HSE06-D3(BJ)": 0.04, "ωB97M-V": -0.02}, {"member": "SiCl₂(CH₃)₂", "note": "F* + SiCl₂(CH₃)₂ → Cl* + SiFCl(CH₃)₂. The surface after is in the lowest form that was found with the ligand on that atom, and not the path's own. Its own record lists a doubt.", "r²SCAN+rVV10": -0.43, "rev-vdW-DF2": -0.3, "RPBE": -0.09, "HSE06-D3(BJ)": -0.33, "ωB97M-V": -0.47}, {"member": "SiCl₄", "note": "F* + SiCl₄ → Cl* + SiFCl₃.", "r²SCAN+rVV10": -0.5, "HSE06-D3(BJ)": -0.39, "rev-vdW-DF2": -0.35, "RPBE": -0.14, "ωB97M-V": -0.54}, {"member": "TiCl₄", "note": "F* + TiCl₄ → Cl* + TiFCl₃. Its own record lists a doubt.", "r²SCAN+rVV10": -0.17, "HSE06-D3(BJ)": -0.1, "rev-vdW-DF2": -0.07, "RPBE": 0.08, "ωB97M-V": -0.25}], "agreement": {"margin": 0.03, "all methods but RPBE": {"on_each_member's_sign": {"agree": 5, "disagree": 0, "too_close_to_tell": 1}, "on_each_pair's_order": {"agree": 14, "disagree": 0, "too_close_to_tell": 1}}, "all methods": {"on_each_member's_sign": {"agree": 3, "disagree": 2, "too_close_to_tell": 1}, "on_each_pair's_order": {"agree": 14, "disagree": 0, "too_close_to_tell": 1}}, "HSE06-D3(BJ) against r²SCAN+rVV10": {"on_each_member's_sign": {"agree": 6, "disagree": 0}, "on_each_pair's_order": {"agree": 14, "disagree": 0, "too_close_to_tell": 1}, "mean_difference": 0.0683, "mean_absolute_difference_as_percent_of_the_mean_size": 21.9, "mean_absolute_difference_in_changes_between_members_as_percent_of_their_mean_size": 15.8}, "rev-vdW-DF2 against r²SCAN+rVV10": {"on_each_member's_sign": {"agree": 6, "disagree": 0}, "on_each_pair's_order": {"agree": 14, "disagree": 0, "too_close_to_tell": 1}, "mean_difference": 0.112, "mean_absolute_difference_as_percent_of_the_mean_size": 35.8, "mean_absolute_difference_in_changes_between_members_as_percent_of_their_mean_size": 14.8}, "ωB97M-V against r²SCAN+rVV10": {"on_each_member's_sign": {"agree": 5, "disagree": 0, "too_close_to_tell": 1}, "on_each_pair's_order": {"agree": 14, "disagree": 0, "too_close_to_tell": 1}, "mean_difference": -0.0583, "mean_absolute_difference_as_percent_of_the_mean_size": 18.7, "mean_absolute_difference_in_changes_between_members_as_percent_of_their_mean_size": 6.8}, "RPBE against r²SCAN+rVV10": {"on_each_member's_sign": {"agree": 4, "disagree": 2}, "on_each_pair's_order": {"agree": 14, "disagree": 0, "too_close_to_tell": 1}, "mean_difference": 0.308, "mean_absolute_difference_as_percent_of_the_mean_size": 98.9, "mean_absolute_difference_in_changes_between_members_as_percent_of_their_mean_size": 18.6}}}]}